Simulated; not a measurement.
{"formula": "C5H8N2O", "space_group": "P-1", "property": "electric field gradients and quadrupole couplings", "method": {"name": "r²SCAN+rVV10", "program": "dft", "known_error": "In our tests on 74 crystals, 83 quadrupole couplings of various elements lay typically 10% from the measured ones, and within 25% four times in five, though small ones can be far off."}, "notes": ["The gradients are for atoms at rest. Vzz is the tensor's principal value of largest size. A coupling is the size of eQVzz/h, for the isotope's tabulated quadrupole moment Q (Stone, IAEA, INDC(NDS)-0833, 2021). A site's number counts its element's sites in the structure's order.", "Our tests had no ²H, and no ¹⁴N in a molecule. Where water or a CH₃, NH₃ or NH₄ group turns, a measured coupling is an average, and can be far smaller.", "The remaining notes are on the crystal's structure and ground state.", "In a crystal of molecules, the gap in r²SCAN+rVV10 was typically 35 to 45% narrower than by G₀W₀ in our tests."], "caution": "The crystal's structure or ground state is in some doubt; see the notes after the results.", "structure": {"cell": {"a": 5.517, "b": 6.181, "c": 8.74, "alpha": 97.8, "beta": 97.85, "gamma": 109.17}, "sites": [["C", "2i", 0.0699, 0.0536, 0.3081], ["C", "2i", 0.1255, 0.8327, 0.2432], ["C", "2i", 0.1346, 0.3385, 0.8608], ["C", "2i", 0.2106, 0.7337, 0.3736], ["C", "2i", 0.3403, 0.8954, 0.1456], ["H", "2i", 0.0191, 0.1302, 0.2087], ["H", "2i", 0.0908, 0.9887, 0.6282], ["H", "2i", 0.2444, 0.1808, 0.3864], ["H", "2i", 0.2584, 0.5057, 0.6797], ["H", "2i", 0.2732, 0.9699, 0.0496], ["H", "2i", 0.3809, 0.7419, 0.0978], ["H", "2i", 0.4826, 0.5789, 0.8578], ["H", "2i", 0.5181, 1.025, 0.219], ["O", "2i", 0.1866, 0.3185, 0.9988], ["N", "2i", 0.2796, 0.6578, 0.4778], ["N", "2i", 0.2994, 0.488, 0.7931]], "relaxed_in": "r²SCAN+rVV10", "starting_structure": "a measured one from the Crystallography Open Database"}, "values": {"sites": {"C1": {"Vzz_1e21_V_per_m2": 1.87, "asymmetry": 0.16}, "C2": {"Vzz_1e21_V_per_m2": 1.85, "asymmetry": 0.28}, "C3": {"Vzz_1e21_V_per_m2": 3.57, "asymmetry": 0.22}, "C4": {"Vzz_1e21_V_per_m2": -3.99, "asymmetry": 0.05}, "C5": {"Vzz_1e21_V_per_m2": 1.71, "asymmetry": 0.24}, "H1": {"Vzz_1e21_V_per_m2": 2.7, "asymmetry": 0.04, "isotope": "2H", "quadrupole_coupling_size_MHz": 0.187, "highest_NQR_line_MHz": 0.142}, "H2": {"Vzz_1e21_V_per_m2": 2.82, "asymmetry": 0.03, "isotope": "2H", "quadrupole_coupling_size_MHz": 0.195, "highest_NQR_line_MHz": 0.148}, "H3": {"Vzz_1e21_V_per_m2": 2.73, "asymmetry": 0.03, "isotope": "2H", "quadrupole_coupling_size_MHz": 0.188, "highest_NQR_line_MHz": 0.143}, "H4": {"Vzz_1e21_V_per_m2": 3.35, "asymmetry": 0.17, "isotope": "2H", "quadrupole_coupling_size_MHz": 0.232, "highest_NQR_line_MHz": 0.184}, "H5": {"Vzz_1e21_V_per_m2": 2.78, "asymmetry": 0.04, "isotope": "2H", "quadrupole_coupling_size_MHz": 0.192, "highest_NQR_line_MHz": 0.146}, "H6": {"Vzz_1e21_V_per_m2": 2.81, "asymmetry": 0.04, "isotope": "2H", "quadrupole_coupling_size_MHz": 0.194, "highest_NQR_line_MHz": 0.147}, "H7": {"Vzz_1e21_V_per_m2": 3.11, "asymmetry": 0.17, "isotope": "2H", "quadrupole_coupling_size_MHz": 0.215, "highest_NQR_line_MHz": 0.17}, "H8": {"Vzz_1e21_V_per_m2": 2.79, "asymmetry": 0.04, "isotope": "2H", "quadrupole_coupling_size_MHz": 0.193, "highest_NQR_line_MHz": 0.147}, "O": {"Vzz_1e21_V_per_m2": -13.7, "asymmetry": 0.41, "isotope": "17O", "quadrupole_coupling_size_MHz": 8.48, "highest_NQR_line_MHz": 2.47}, "N1": {"Vzz_1e21_V_per_m2": -7.65, "asymmetry": 0.06, "Vzz_axis": "towards a neighbouring C", "isotope": "14N", "quadrupole_coupling_size_MHz": 3.78, "highest_NQR_line_MHz": 2.9}, "N2": {"Vzz_1e21_V_per_m2": -6.33, "asymmetry": 0.3, "Vzz_axis": "at 89° to the line to its nearest atom, an H", "isotope": "14N", "quadrupole_coupling_size_MHz": 3.13, "highest_NQR_line_MHz": 2.58}}}, "ground_state": {"method": "r²SCAN+rVV10", "program": "dft", "energy_above_hull_meV_per_atom": 154, "magnetic_order": "none"}, "notes_on_the_results": {"notes": ["By Löwdin's projections, N1's p orbital along the axis of Vzz holds 1.49 electrons, and the two across it 1.13 each on average; N2's p orbital along the axis of Vzz holds 1.63 electrons, and the two across it 1.30 each on average. These counts move charge from anions to cations, so they compare only between sites with like neighbours, and to about 0.03 electron. In our tests such counts followed large changes of a gradient, but not always those of about 10%.", "The remaining notes are on the crystal's structure and ground state.", "Its volume ends 12% smaller and its cell's a ends 6% shorter than in the measured structure from which it began. The calculation leaves out thermal and zero-point expansion.", "Learned potentials relaxed some other structures of this formula and put them higher, and DFT didn't calculate them, so one may still be lower."]}, "run_times": {"this_property": ["r²SCAN+rVV10 single point with electric field gradients (32 atoms, 144 k-points): 12 s on 16 vCPUs (AMD EPYC).", "r²SCAN+rVV10 single point (32 atoms, 144 k-points): 16 s on 16 vCPUs (AMD EPYC).", "Together these used 7.5 vCPU-minutes."]}}